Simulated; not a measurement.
{"material": "amorphous In₇₅Ga₂₅ oxide", "nominal_atomic_percent": {"Ga": 10.0, "In": 30.0, "O": 60.0}, "how_its_cells_were_made": "The learned potential PET-MAD-S 1.6 cooled 6 melts of about 100 atoms (starting temperature 3300 to 3700 K) at 73 to 240 K/ps, with its pressure corrected to DFT's, to 45% of their starting temperature, and then to 300 K in a few ps. VASP, in r²SCAN+rVV10 without spin, then relaxed each glass's atoms and volume at 0 K. Springs kept the hot anions from pairing. So fast a quench leaves more disorder than a real glass has, and the composition may really crystallise or unmix.", "cell": "Number 1 of 6. One cell's values scatter about the glass's.", "atoms_in_the_cell": {"Ga": 10, "In": 30, "O": 60}, "structure": {"method": "A learned potential's quench, last relaxed in r²SCAN+rVV10 by our DFT code.", "cubic_cell_side_angstrom": 10.883, "positions_angstrom": {"Ga": [[5.45, 3.28, 3.8], [10.44, 1.61, 2.21], [10.24, 5.61, 5.71], [4.17, 1.65, 9.53], [8.91, 10.07, 10.85], [3.27, 10.1, 6.53], [0.55, 5.67, 2.44], [3.48, 4.65, 5.76], [4.68, 6.37, 3.54], [10.37, 2.84, 8.01]], "In": [[8.62, 8.01, 8.05], [6.47, 9.06, 5.32], [0.88, 0.52, 9.82], [6.25, 10.11, 8.49], [6.28, 2.31, 6.63], [0.79, 8.21, 8.71], [9.3, 0.16, 7.31], [3.03, 1.54, 1.76], [4.26, 7.52, 7.61], [1.07, 9.43, 1.57], [7.09, 8.14, 2.41], [2.85, 6.53, 0.52], [8.61, 5.05, 8.41], [5.42, 4.6, 8.62], [9.35, 9.45, 3.77], [3.89, 9.59, 3.16], [0.9, 0.25, 4.56], [0.34, 3.87, 0.01], [6.2, 7.15, 10.49], [7.74, 1.93, 9.98], [8.09, 4.5, 2.49], [9.18, 2.38, 4.75], [1.57, 5.24, 7.99], [4.9, 4.05, 0.9], [7.19, 5.83, 5.55], [2.38, 2.13, 7.28], [1.65, 7.57, 5.07], [6.9, 1.02, 2.48], [4.28, 9.8, 0.15], [9.53, 6.97, 0.54]], "O": [[0.16, 9.43, 10.45], [8.83, 6.47, 6.64], [5.32, 8.1, 3.64], [7.01, 6.33, 8.82], [7.13, 1.12, 8.1], [0.4, 1.26, 7.79], [8.8, 2.36, 2.63], [5.1, 10.21, 6.63], [1.91, 6.67, 9.53], [9.82, 6.67, 9.39], [3.93, 3.13, 2.76], [6.38, 3.5, 10.17], [2.44, 10.84, 0.32], [0.5, 9.0, 4.06], [9.47, 0.52, 9.56], [9.71, 0.17, 5.16], [8.07, 7.72, 4.26], [5.78, 8.61, 0.94], [2.82, 0.67, 8.69], [2.57, 8.75, 7.57], [5.38, 0.39, 10.04], [7.57, 6.28, 1.27], [5.84, 7.28, 6.29], [7.28, 10.13, 3.57], [3.58, 2.66, 0.04], [2.48, 0.68, 5.81], [10.35, 10.68, 2.24], [3.26, 6.1, 4.67], [4.72, 3.38, 5.49], [0.42, 5.97, 4.21], [3.02, 8.46, 1.47], [8.88, 8.77, 1.39], [0.51, 7.3, 1.52], [0.29, 2.16, 3.85], [3.16, 8.99, 5.0], [8.86, 4.6, 4.58], [9.0, 2.26, 6.8], [7.7, 9.56, 6.94], [4.85, 0.25, 2.11], [4.94, 8.54, 9.27], [6.81, 2.08, 4.57], [4.6, 5.68, 10.24], [1.2, 3.48, 9.05], [1.94, 3.88, 6.33], [9.95, 4.92, 1.47], [6.45, 3.21, 2.11], [3.77, 5.5, 7.47], [0.57, 1.94, 0.71], [6.11, 5.18, 3.89], [10.38, 4.52, 7.25], [7.82, 0.58, 0.68], [10.3, 9.19, 7.59], [0.77, 6.73, 6.73], [2.21, 0.01, 2.94], [7.78, 9.02, 9.71], [9.36, 3.41, 9.57], [4.52, 2.68, 8.02], [6.94, 4.28, 7.13], [1.73, 4.85, 1.27], [4.38, 5.9, 1.84]]}}, "density": {"method": "The volume that VASP's r²SCAN+rVV10 gave after the learned potential's quench.", "known_error": "It was 4% from the measured density (root mean square) in 45 oxide glasses and dense films.", "g_per_cm3": 6.57}, "thermal_conductivity": {"method": "Calculated by the harmonic theory of Allen and Feldman, in r²SCAN+rVV10 without spin, by our plane-wave PAW DFT code. That relaxed the cell's atoms again at its volume, to 0.003 eV/Å, and found its force constants by perturbation theory, at 500 eV and Γ. They were interpolated to 4×4×4 wavevectors, with the long-ranged forces of the Born charges. A mode's diffusivity sums its couplings to the others by the heat flux, and we gave that sum's delta function a Gaussian's standard deviation of 1 meV, which is four spacings of the lower half of the modes. The modes have Bose–Einstein statistics, and the structure is frozen at every temperature. Anharmonicity, the long free paths of sound waves, any electrons' heat and a film's interfaces are left out.", "known_error": "It usually reads low, and it failed its check on films. For about 55 bulk oxide glasses at room temperature, it gave a median 0.8 of the measured value, and 0.65 to 1.1 for eight in ten. About a quarter of those were measured as diffusivities, which we multiplied by our own heat capacities. For 19 oxide and nitride films the median was 0.8 too, but that range was 0.5 to 1.6, and it predicted the changes between one laboratory's films no better than assuming none. In–Zn and In–Ga–Zn oxides read 0.45 to 0.75, and no oxide of Hf or Zr could be checked. Other temperatures are nearly unchecked, and the cold values can be much lower still, as Si₃N₄'s was at 100 K.", "at_300_k_w_per_m_k": 0.788, "along_x_y_and_z_at_300_k_w_per_m_k": [0.774, 0.787, 0.803], "by_temperature_w_per_m_k": {"100 K": 0.44, "150 K": 0.582, "200 K": 0.679, "250 K": 0.744, "300 K": 0.788, "400 K": 0.841, "500 K": 0.869, "600 K": 0.886}}, "dielectric_response": {"method": "Perturbation theory in r²SCAN+rVV10 by our DFT code, on a shifted 2×2×2 mesh, with the ions' part from the harmonic modes at Γ. One soft mode can dominate that part in a cell.", "known_error": "These weren't themselves checked against measurements. In 356 oxide cells both constants were a median 2% above those of a method in VASP, whose static constant erred by about 25% against measured oxides. That one was 1.6 to 1.8 times too high for five of nine films with much La or Zr, and only 0.4 to 0.6 of the four highest measured constants, those of Nb₂O₅, SrTa₂O₆, LaLuO₃ and a bismuth borate.", "electronic_dielectric_constant": 4.36, "static_dielectric_constant": 16.3, "mean_born_charges_e": {"Ga": 2.9, "In": 3.27, "O": -2.12}}, "notes_on_the_results": {"remarks": ["1 of the 6 melts showed Bragg peaks at first, and ended amorphous only when cooled again, faster."]}, "run_times": ["r²SCAN+rVV10 relaxation, perturbation theory with a field and Allen–Feldman sums in our DFT code (100 atoms): 651 s on 16 vCPUs (AMD EPYC)."]}